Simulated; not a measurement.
{"film": "amorphous SiO₂ of low density", "gas": "CO", "method": "Plane-wave PAW DFT in VASP 6.6.1, at Γ, in fixed periodic cells with one neutral molecule or atom of the gas. The learned potential PET-MAD-S 1.6, with D3, proposed the sites and paths, and chose the optimiser's steps. Any structure here was then relaxed on r²SCAN+rVV10's own forces, with a cutoff of 400 eV and VASP's standard PAW datasets for most non-metals. Those settings also gave the vibrations, and leave multiple bonds such as N₂'s about 1% too long. Energies are single points at those structures, with more accurate datasets and a cutoff of 600 eV, in r²SCAN+rVV10, rev-vdW-DF2, PBE0-D3(BJ) and r²SCAN. The last lacks long-range dispersion, and any of them may prefer another site or path than the first's. Spin is assumed to be absent. Energies have no zero-point or thermal term, unless they say so.", "cells": "The film is modelled by 5 periodic cells, with no surface, which were chosen from 12 for a low energy and a wide gap. Each was built from chosen groups, with no dangling bond, by Wooten, Winer and Weaire's bond switching on our own rough springs, at a chosen 1.8 g/cm³, so its chemistry is assumed, and a deposited film has more defects. The learned potential PET-MAD-S 1.6 then relaxed each, with or without a brief anneal, and kept whichever of 60 or more local disturbances lowered it, and r²SCAN+rVV10 relaxed it to zero stress. This case tried 5 of them, with their atoms relaxed again in VASP.", "check_against_measurements": "This case has no verdict of its own. r²SCAN+rVV10's medians, with zero-point energy, were compared with measurements by marks that were set beforehand. Plain, melt-quenched amorphous SiO₂ passes, against silica glass. For He, Ne, H₂, O₂, Ar and N₂ the barriers to diffusion are off by 0.11 eV (14%) on average, and the permeabilities, at 200 to 1,000 °C, by a factor of 5. With Kr too, the permeabilities' activation energies are off by 0.16 eV (19%). Ar's barriers are too high, and O₂'s and N₂'s too low. SiO₂ of ordinary density that was built by bond switching is too open: its permeabilities are about 30 times too high, and their activation energies just miss their mark of 25%. A looser set of four barriers to diffusion, whose real films may differ from these cells, is off by 44%, and misses its mark of 35%. He's in amorphous ZrSiO₄ is within 1%, and water's is too low by under 10% in SiO₂ and by about a quarter in porous SiCOH, but H₂'s in hydrogenated carbon is six times too high. Against membranes that probably have pores or defects, with no mark, the activation energies of He and H₂ in SiC:H are six to eight times too high, and in the most methylated SiCOH, He's is about 20% too high and CO₂'s a third of the measured one. So a deposited film may pass a gas far more easily than these cells do.", "known_errors": "These are of the barrier to permeation in r²SCAN+rVV10, with percentages of the values' mean size. A case's cells scatter by 0.42 eV (37%) on average, as a standard deviation, so a median of five is itself rough. In cells of 22 films, nearly all of light elements, eight k-points or single points in a second code (our DFT code) each moved it by under 0.01 eV (under 1%) on average. Relaxing at the final settings moved it by 0.02 eV (1%), mostly through one cell that fell by a fifth. In the learned potential, eight copies of the cell with one molecule lowered it by 0.04 eV (3%) on average, and by up to 0.12 eV, in the 20 that converged. A harder search from another seed gave the same value, to 0.03 eV, in 24 of 28 cells, a lower one in two, a higher one in one, and no path in one. ", "film_alone": {"atoms_in_a_cell": {"Si": 36, "O": 72}, "density_g_per_cm3": 1.95, "median_gap_at_Γ_eV": {"r²SCAN+rVV10": 6.31, "rev-vdW-DF2": 5.48, "PBE0-D3(BJ)": 8.24, "r²SCAN": 6.42}}, "definitions": "A cell's path is the lowest that was found on which the gas can go on without end, in any one direction, through the periodic film. A window is a narrow place between two voids, and a top is a maximum of the energy along a path. The barrier to permeation is the highest top's energy minus the free gas's, and is negative where the whole path lies below that. The barrier to diffusion is that top's energy minus the cell's lowest site's, for a gas that has come to equilibrium among the sites. The gas has to stay whole, with no new covalent bond, though it may bind to a metal's ion, and H₂O, NH₃, HF and H₂ to any cation. Nothing here includes pinholes, cracks, grain boundaries, pores wider than a cell or transport after a reaction, any of which can carry far more in a real film. The potential searched the windows, dropping any hop in which the gas reacts, and it alone shows that a path joins up. DFT converged those of its tops that could be the highest, and their rivals, and then relaxed to both sides of the highest. A ring is a loop of the film's bonds at that top. The gas is followed in straight lines from the top to the minima on both sides, and may cross the smallest ring well before or after the top, which counts only if that ring is still whole. A larger ring is also named if one was found around the gas at the top. A top's lowest vibration is taken for the one along the path, and is left out. The gas's vibrations are harmonic, with the film held. One whose force constant is negative or under 0.05 eV/Å² is listed as soft, and is raised to that wherever it's used. The film's strain energy is that of its atoms as they stand, with the gas taken away, minus the relaxed film's. Two of the film's atoms count as bonded up to 0.33 Å beyond their covalent radii's sum, but not a metal to a metal, Si or Ge, nor two cations that only share an edge. A bond is listed as broken or made only if their distance also changes by more than 0.5 Å.", "cells_with_a_value": 5, "median_barrier_to_permeation_eV": {"r²SCAN+rVV10": -0.14, "rev-vdW-DF2": -0.05, "PBE0-D3(BJ)": -0.11, "r²SCAN": 0.07}, "methods_with_dispersion_agree_on_that": {"on_the_sign": true, "spread_eV": 0.09, "as_a_percent_of_r²SCAN+rVV10's": 64}, "median_barrier_to_diffusion_eV": {"r²SCAN+rVV10": 0.19, "rev-vdW-DF2": 0.24, "PBE0-D3(BJ)": 0.22, "r²SCAN": 0.19}, "r²SCAN+rVV10's_medians_with_the_gas's_zero-point_energy_eV": {"permeation": -0.11, "diffusion": 0.19}, "rough_permeability": {"about": "By transition-state theory at each cell's highest top alone: (kT/h) × (q_top/q_gas) × exp(−E/kT) × L²/(3V) ÷ RT. E is the barrier to permeation with no zero-point energy, L the path's repeat and V the cell's volume. q_top is the partition function of the gas's vibrations there, less the lowest, and q_gas the free ideal gas's in a unit volume, both from the bottoms of their wells. Every method takes r²SCAN+rVV10's vibrations. For a dilute gas, the flux through a film is this times the difference in pressure, divided by the thickness. It leaves out other paths and tops, tunnelling, the film's own motion and any change in the film on heating. It's therefore uncertain by a power of ten at best, and by many where the barrier is high, the film is cold or the cells differ.", "median_log10_of_mol_per_m_s_Pa": {"25 °C": {"r²SCAN+rVV10": -13.1, "rev-vdW-DF2": -14.5, "PBE0-D3(BJ)": -13.7, "r²SCAN": -16.7}, "200 °C": {"r²SCAN+rVV10": -13.7, "rev-vdW-DF2": -14.5, "PBE0-D3(BJ)": -13.9, "r²SCAN": -16.0}, "400 °C": {"r²SCAN+rVV10": -13.9, "rev-vdW-DF2": -14.4, "PBE0-D3(BJ)": -13.9, "r²SCAN": -15.4}, "900 °C": {"r²SCAN+rVV10": -13.8, "rev-vdW-DF2": -14.1, "PBE0-D3(BJ)": -13.9, "r²SCAN": -14.7}}, "r²SCAN+rVV10's_in_each_cell": {"25 °C": [-12.8, -12.1, -13.6, -23.1, -13.1], "200 °C": [-13.3, -12.8, -13.8, -20.2, -13.7], "400 °C": [-13.5, -13.1, -13.9, -18.7, -13.9], "900 °C": [-13.6, -13.3, -13.8, -17.0, -14.0]}}, "by_cell": {"cell 1": {"search": "The potential tried 69 windows and relaxed 15 hops among 70 sites, in 13,513 force calls. The path repeats after 12.0 Å. DFT was run at 3 of its 6 tops, and at 0 of rival paths.", "highest_top": {"energy_above_the_free_gas_eV": {"r²SCAN+rVV10": -0.14, "rev-vdW-DF2": -0.05, "PBE0-D3(BJ)": -0.13, "r²SCAN": 0.07}, "r²SCAN+rVV10": {"zero-point_energy_above_the_free_gas's_eV": 0.03, "gas's_wavenumbers_per_cm": [40, 100, 150, 160, 2190], "gas's_bonds_Å": [1.135], "nearest_contacts_Å": "C···O 2.85, O···O 2.92, O···O 2.94, C···O 3.01, O···O 3.10, O···O 3.31", "gas's_Bader_charge": 0.0, "from_its_centre_to_the_untouched_film's_nearest_atom_Å": 2.76, "film's_largest_move_Å": "O 0.11", "film's_strain_energy_eV": 0.02, "film's_bonds_changed": "none", "gas's_atoms_from_its_centre_Å": "O 0.29 0.39 -0.04; C -0.38 -0.52 0.05", "film's_atoms_within_4_Å_of_that_centre": "O -2.39 1.27 -0.90; O 1.84 -1.20 -1.96; O 2.25 -1.89 0.52; O 1.85 -0.07 2.38; O -1.70 2.29 1.40; Si -2.96 1.85 0.49; O 0.60 2.19 2.72; Si 2.92 -1.07 1.74; Si 2.79 -2.06 -1.00; Si -3.09 0.44 -2.09; O 0.60 0.22 -3.73; Si -1.00 2.41 2.83; O -3.68 0.53 1.09; O -2.02 0.54 -3.28; Si 1.55 1.10 3.45; Si 1.99 -0.52 -3.41"}}, "barrier_to_diffusion_eV": {"r²SCAN+rVV10": 0.19, "rev-vdW-DF2": 0.25, "PBE0-D3(BJ)": 0.22, "r²SCAN": 0.19}, "the_step_across_that_top_in_r²SCAN+rVV10": {"gas's_move_Å": 5.0, "film's_largest_move_Å": 0.1, "smallest_ring_found_that_the_gas_passes_through": "Si₈O₈", "top_above_the_minima_on_its_two_sides,_at_the_relaxations'_settings_eV": [0.19, 0.18]}}, "cell 2": {"search": "The potential tried 71 windows and relaxed 20 hops among 64 sites, in 15,720 force calls. The path repeats after 12.5 Å. DFT was run at 3 of its 5 tops, and at 6 of rival paths.", "highest_top": {"energy_above_the_free_gas_eV": {"r²SCAN+rVV10": -0.17, "rev-vdW-DF2": -0.12, "PBE0-D3(BJ)": -0.17, "r²SCAN": 0.02}, "r²SCAN+rVV10": {"zero-point_energy_above_the_free_gas's_eV": 0.02, "gas's_wavenumbers_per_cm": [50, 80, 130, 130, 2190], "gas's_bonds_Å": [1.135], "nearest_contacts_Å": "O···O 2.92, O···O 2.97, O···O 3.05, O···O 3.14, C···O 3.19, O···O 3.34", "gas's_Bader_charge": 0.0, "from_its_centre_to_the_untouched_film's_nearest_atom_Å": 2.86, "film's_largest_move_Å": "O 0.09", "film's_strain_energy_eV": 0.01, "film's_bonds_changed": "none", "gas's_atoms_from_its_centre_Å": "O -0.10 -0.05 0.47; C 0.14 0.07 -0.63", "film's_atoms_within_4_Å_of_that_centre": "O -1.18 -2.60 -0.61; O -1.23 2.60 0.91; O 2.55 1.36 1.02; O 1.45 -2.76 0.09; O 1.04 3.11 -0.26; Si 0.06 -3.54 -0.17; O -2.57 1.02 2.45; Si -0.42 3.68 0.03; O -2.70 -1.27 -2.28; Si 2.43 2.89 0.52; Si -2.61 2.47 1.71; Si -2.22 -2.76 -1.86"}}, "barrier_to_diffusion_eV": {"r²SCAN+rVV10": 0.12, "rev-vdW-DF2": 0.15, "PBE0-D3(BJ)": 0.15, "r²SCAN": 0.13}, "the_step_across_that_top_in_r²SCAN+rVV10": {"gas's_move_Å": 3.9, "film's_largest_move_Å": 0.1, "smallest_ring_found_that_the_gas_passes_through": "Si₁₀O₁₀", "top_above_the_minima_on_its_two_sides,_at_the_relaxations'_settings_eV": [0.02, 0.12]}}, "cell 3": {"search": "The potential tried 71 windows and relaxed 16 hops among 65 sites, in 13,307 force calls. The path repeats after 12.1 Å. DFT was run at 1 of its 6 tops, and at 2 of rival paths.", "highest_top": {"energy_above_the_free_gas_eV": {"r²SCAN+rVV10": -0.09, "rev-vdW-DF2": -0.02, "PBE0-D3(BJ)": -0.09, "r²SCAN": 0.11}, "r²SCAN+rVV10": {"it_is": "a converged saddle", "zero-point_energy_above_the_free_gas's_eV": 0.03, "gas's_wavenumbers_per_cm": [40, 80, 180, 190, 2180], "gas's_bonds_Å": [1.136], "nearest_contacts_Å": "C···O 2.75, O···O 2.82, O···O 3.06, O···O 3.29, C···O 3.42, C···O 3.45", "gas's_Bader_charge": 0.0, "from_its_centre_to_the_untouched_film's_nearest_atom_Å": 2.6, "film's_largest_move_Å": "O 0.18", "film's_strain_energy_eV": 0.05, "film's_bonds_changed": "none", "gas's_atoms_from_its_centre_Å": "O 0.39 0.00 0.30; C -0.51 0.00 -0.40", "film's_atoms_within_4_Å_of_that_centre": "O 0.27 2.60 -0.78; O -0.81 -2.46 0.97; O 2.31 1.30 -1.71; Si 0.19 -3.45 0.17; O -1.41 2.94 1.16; O 1.74 -3.00 0.30; Si 1.80 2.78 -1.25; Si -2.21 -2.25 1.76; O -2.72 1.02 2.24; Si -0.74 3.64 -0.10; O -3.30 -1.58 0.79; O -0.21 -3.60 -1.41; O -1.99 -1.31 3.07"}}, "barrier_to_diffusion_eV": {"r²SCAN+rVV10": 0.2, "rev-vdW-DF2": 0.24, "PBE0-D3(BJ)": 0.21, "r²SCAN": 0.19}, "the_step_across_that_top_in_r²SCAN+rVV10": {"gas's_move_Å": 4.7, "film's_largest_move_Å": 0.0, "smallest_ring_found_that_the_gas_passes_through": "Si₉O₉", "top_above_the_minima_on_its_two_sides,_at_the_relaxations'_settings_eV": [0.18, 0.19]}}, "cell 4": {"search": "The potential tried 70 windows and relaxed 36 hops among 76 sites, in 26,712 force calls. The path repeats after 12.5 Å. DFT was run at 3 of its 8 tops, and at 2 of rival paths.", "highest_top": {"energy_above_the_free_gas_eV": {"r²SCAN+rVV10": 0.41, "rev-vdW-DF2": 0.55, "PBE0-D3(BJ)": 0.46, "r²SCAN": 0.66}, "r²SCAN+rVV10": {"it_is": "a converged saddle", "zero-point_energy_above_the_free_gas's_eV": 0.05, "gas's_wavenumbers_per_cm": [130, 150, 240, 280, 2160], "gas's_bonds_Å": [1.139], "nearest_contacts_Å": "C···O 2.61, C···O 2.66, C···O 2.70, O···O 2.83, O···O 2.85, O···Si 3.01", "gas's_Bader_charge": -0.02, "from_its_centre_to_the_untouched_film's_nearest_atom_Å": 2.4, "film's_largest_move_Å": "O 0.38", "film's_strain_energy_eV": 0.22, "film's_bonds_changed": "none", "gas's_atoms_from_its_centre_Å": "O 0.42 -0.14 0.21; C -0.56 0.18 -0.28", "film's_atoms_within_4_Å_of_that_centre": "O 0.06 -2.03 -1.71; O 0.05 2.65 0.28; O -1.62 -2.10 0.58; O 0.44 1.47 2.56; Si 1.30 2.58 -0.76; O -1.29 -0.63 2.70; O 2.48 1.79 0.02; Si -1.09 -2.77 -0.80; O 1.07 1.92 -2.22; Si 0.38 2.93 1.85; Si -2.07 -1.93 2.15; Si -0.62 0.63 3.47; O 1.18 -3.27 1.60; Si 0.63 -2.24 -3.20"}}, "barrier_to_diffusion_eV": {"r²SCAN+rVV10": 0.67, "rev-vdW-DF2": 0.78, "PBE0-D3(BJ)": 0.73, "r²SCAN": 0.73}, "the_step_across_that_top_in_r²SCAN+rVV10": {"gas's_move_Å": 4.3, "film's_largest_move_Å": 0.3, "smallest_ring_found_that_the_gas_passes_through": "Si₈O₈", "top_above_the_minima_on_its_two_sides,_at_the_relaxations'_settings_eV": [0.27, 0.66]}}, "cell 5": {"search": "The potential tried 71 windows and relaxed 37 hops among 77 sites, in 20,149 force calls. The path repeats after 12.3 Å. DFT was run at 7 of its 8 tops, and at 3 of rival paths.", "highest_top": {"energy_above_the_free_gas_eV": {"r²SCAN+rVV10": -0.14, "rev-vdW-DF2": -0.06, "PBE0-D3(BJ)": -0.11, "r²SCAN": 0.07}, "r²SCAN+rVV10": {"it_is": "a converged saddle", "zero-point_energy_above_the_free_gas's_eV": 0.03, "gas's_wavenumbers_per_cm": [100, 110, 120, 190, 2160], "gas's_bonds_Å": [1.138], "nearest_contacts_Å": "C···O 2.85, O···O 3.00, C···O 3.02, O···O 3.04, C···O 3.10, C···O 3.12", "gas's_Bader_charge": -0.01, "from_its_centre_to_the_untouched_film's_nearest_atom_Å": 2.88, "film's_largest_move_Å": "O 0.11", "film's_strain_energy_eV": 0.02, "film's_bonds_changed": "none", "gas's_atoms_from_its_centre_Å": "O -0.37 0.29 0.14; C 0.49 -0.39 -0.18", "film's_atoms_within_4_Å_of_that_centre": "O -0.21 -2.53 1.56; O -1.73 -1.33 -2.13; O 2.48 1.84 0.30; O -0.70 -0.38 3.04; O 0.46 2.99 -1.01; O 2.11 1.31 -2.24; Si -1.29 -1.80 2.53; Si 2.00 2.46 -1.13; O 0.37 -0.38 -3.45; O -1.57 1.24 -2.86; Si -1.25 -0.31 -3.25; O -2.69 -1.61 1.79; O 0.82 3.00 1.86; O -1.79 -3.23 -0.37; Si -2.70 -2.34 -1.35; Si -0.58 -3.74 0.54; Si 1.42 0.86 -3.64"}}, "barrier_to_diffusion_eV": {"r²SCAN+rVV10": 0.17, "rev-vdW-DF2": 0.22, "PBE0-D3(BJ)": 0.22, "r²SCAN": 0.19}, "the_step_across_that_top_in_r²SCAN+rVV10": {"gas's_move_Å": 5.0, "film's_largest_move_Å": 0.1, "smallest_ring_found_that_the_gas_passes_through": "Si₉O₉", "top_above_the_minima_on_its_two_sides,_at_the_relaxations'_settings_eV": [0.12, 0.07]}}}, "run_times": ["r²SCAN+rVV10 relaxation and vibrations of the free gas, in VASP (2 atoms): 667 s on 16 vCPUs (AMD EPYC).", "single points in r²SCAN+rVV10, then rev-vdW-DF2, then r²SCAN, then PBE0-D3(BJ), in VASP, 16 runs (2 to 110 atoms): 187 to 2,668 s each on 16 vCPUs (AMD EPYC, Intel Xeon).", "r²SCAN+rVV10 relaxation of the film alone, in VASP, 6 runs (108 atoms): 182 to 803 s each on 16 vCPUs (AMD EPYC, Intel Xeon).", "the search for sites and paths with the learned potential PET-MAD-S 1.6, 5 runs (110 atoms): 1,970 to 5,499 s each on 16 vCPUs (AMD EPYC).", "r²SCAN+rVV10 relaxation of the gas at a site, in VASP, 20 runs (110 atoms): 277 to 785 s each on 16 vCPUs (AMD EPYC, Intel Xeon).", "r²SCAN+rVV10 search for the saddle at a top, in VASP, 30 runs (110 atoms): 478 to 2,873 s each on 16 vCPUs (AMD EPYC, Intel Xeon).", "r²SCAN+rVV10 relaxations from both sides of the highest top, in VASP, 5 runs (110 atoms): 1,032 to 1,961 s each on 16 vCPUs (AMD EPYC, Intel Xeon).", "single points in r²SCAN+rVV10, in VASP, 10 runs (108 atoms): 289 to 492 s each on 16 vCPUs (AMD EPYC, Intel Xeon).", "r²SCAN+rVV10 vibrations of the gas in the held film, in VASP, 10 runs (110 atoms): 592 to 1,130 s each on 16 vCPUs (AMD EPYC, Intel Xeon)."]}